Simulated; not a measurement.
{"formula": "Mn5Ni8Sn3", "space_group": "R-3m", "property": "relaxed structure and formation energy", "method": {"name": "r²SCAN", "program": "dft", "known_error": "On magnetic metals in our tests, it missed measured formation enthalpies by 0.08 eV per atom and volumes by 2% on average. Its competing phases and elements may have used any of our builds. Put on one zero, their energies agreed within 0.13 meV per atom in nine of ten, but about one magnetic run in fifty ended in another state."}, "notes": ["A learned potential took the relaxation's first steps, and DFT finished it. No distortion of lower symmetry was looked for, except any that an order of spins or orbitals brings, so the crystal may be unstable against one.", "The values with spin–orbit coupling rest on a further run, with no atom moved and the spins started along c. All the others leave it out.", "The hull is built from a list of measured and predicted phases of these elements, in the same method. Most of those were relaxed by a learned potential and then loosely by DFT, which in a few left the potential's cell as it was.", "In our tests the cohesive energies of 22 transition metals missed by 0.4 eV per atom on average, and a compound carries its elements' errors in proportion.", "The states at the Fermi level are averaged over about 0.1 eV.", "A label such as Mn1 counts that element's sites, in the structure's order.", "Our list of phases has no other structure of this formula, so none was compared.", "The relaxed crystal is itself among the listed phases, one from the Materials Project.", "r²SCAN puts grey tin, the reference for Sn, about 0.1 eV per atom too far below white tin, the metal (against the real difference in Mehl et al., arXiv:2010.07168). So a metal's formation energy can be about 0.1 eV too high for each Sn atom, as our fit to measured intermetallics also finds, with a wide scatter. That changes its energy above the hull only where elemental Sn is a competing phase.", "r²SCAN can give a metal moments that are too large, or that the real one lacks, and can choose the wrong order."], "values": {"formation_energy_eV_per_atom": -0.239, "energy_above_hull_meV_per_atom": 22, "cohesive_energy_eV_per_atom": 4.19, "band_gap_eV": 0.0, "states_at_fermi_level_per_eV_per_atom": 0.56, "unenhanced_sommerfeld_coefficient_mJ_per_K2_per_mol_of_atoms": 1.32, "density_g_per_cm3": 8.55, "volume_Å3_per_atom": 13.36, "magnetic_order": "ferromagnetic", "kind_of_order_is_decided_in_this_method": true, "net_moment_μB_per_formula_unit": 22.94, "formation_energy_with_spin_orbit_eV_per_atom": -0.238, "band_gap_with_spin_orbit_eV": 0.0, "states_at_fermi_level_with_spin_orbit_per_eV_per_atom": 0.57, "dimensions_of_bonding": 3, "is_polar": false, "nearest_neighbours_Å": {"Mn–Ni": 2.49, "Ni–Sn": 2.59}, "neighbours": {"Mn1": "8 Ni (2 at 2.49 and 6 at 2.56 Å) and 6 Mn at 2.96 Å", "Mn2": "8 Ni at 2.58 to 2.70 Å and 6 Sn (3 at 2.99 and 3 at 3.00 Å)", "Mn3": "8 Ni at 2.49 to 2.65 Å, 3 Mn at 2.96 Å and 3 Sn at 3.01 Å", "Ni1": "5 Mn (1 at 2.49, 3 at 2.57 and 1 at 2.70 Å), 3 Sn at 2.62 Å and 6 Ni (3 at 2.96 and 3 at 3.05 Å)", "Ni2 and Ni4": "4 Mn at 2.58 to 2.65 Å, 4 Sn at 2.59 to 2.61 Å and 6 Ni at 2.98 to 3.05 Å", "Ni3": "7 Mn (1 at 2.49, 3 at 2.56 and 3 at 2.59 Å), 1 Sn at 2.64 Å and 6 Ni (3 at 2.92 and 3 at 2.96 Å)", "Sn1 and Sn2": "8 Ni at 2.59 to 2.64 Å and 6 Mn at 2.99 to 3.01 Å"}, "lowest_mixture_of_other_formulas": [{"formula": "MnNi", "space_group": "Pm-3m", "share_of_atoms": 0.518, "formation_energy_eV_per_atom": -0.292, "structure_is_from": "the Materials Project"}, {"formula": "Ni6Sn5", "space_group": "C2/c", "share_of_atoms": 0.295, "formation_energy_eV_per_atom": -0.226, "structure_is_from": "our own calculations"}, {"formula": "Mn2Ni3Sn2", "space_group": "P-4m2", "share_of_atoms": 0.188, "formation_energy_eV_per_atom": -0.235, "structure_is_from": "our own calculations"}], "energy_above_that_mixture_meV_per_atom": 22}, "structure": {"cell": {"a": 4.217, "c": 41.653}, "sites": [["Mn", "3a", 0, 0, 0], ["Mn", "6c", 0, 0, 0.1246], ["Mn", "6c", 0, 0, 0.3737], ["Ni", "6c", 0, 0, 0.0599], ["Ni", "6c", 0, 0, 0.1878], ["Ni", "6c", 0, 0, 0.314], ["Ni", "6c", 0, 0, 0.4374], ["Sn", "3b", 0, 0, 0.5], ["Sn", "6c", 0, 0, 0.2506]], "relaxed_in": "r²SCAN", "before_relaxation": {"source": "a calculated one from the Materials Project", "space_group": "R-3m", "cell": {"a": 4.221, "c": 41.368}, "sites": [["Mn", "3a", 0, 0, 0], ["Mn", "6c", 0, 0, 0.1245], ["Mn", "6c", 0, 0, 0.3736], ["Ni", "6c", 0, 0, 0.06], ["Ni", "6c", 0, 0, 0.1873], ["Ni", "6c", 0, 0, 0.3145], ["Ni", "6c", 0, 0, 0.4373], ["Sn", "3b", 0, 0, 0.5], ["Sn", "6c", 0, 0, 0.2508]]}}, "notes_on_the_results": {"notes": ["The formation energy is relative to antiferromagnetic δ-Mn (lower in r²SCAN than its usual form), ferromagnetic fcc Ni and grey Sn."]}, "run_times": {"relaxation_and_ground_state": ["The learned potential PET-OMat, first guess at the structure, which DFT may not use (16 atoms): 7 s on 4 vCPUs (AMD EPYC).", "r²SCAN single point, 20 runs (spin-polarised): from 16 s (16 atoms, 64 k-points) to 2.6 min (32 atoms, 100 k-points, light settings) on 4 vCPUs, summing to 21 min.", "r²SCAN single point, 2 runs (spin-polarised, light settings): 13 s (16 atoms, 200 k-points) and 18 s (32 atoms, 100 k-points) on 16 vCPUs (Intel Xeon).", "r²SCAN single point, 5 runs (spin-polarised): from 4 s (32 atoms, 98 k-points, light settings) to 5 s (64 atoms, 64 k-points, light settings) on one H100 GPU, summing to 22 s.", "r²SCAN relaxation, 2 runs (spin-polarised): 15 s (16 atoms, 196 k-points, 5 steps) and 38 s (32 atoms, 289 k-points, 4 steps) on 16 vCPUs (AMD EPYC).", "r²SCAN relaxation (32 atoms, 100 k-points, spin-polarised, 6 steps): 6 s on one H100 GPU.", "r²SCAN single point (16 atoms, 169 k-points, spin-polarised, light settings): 73 s on 4 vCPUs (AMD EPYC).", "r²SCAN single point with band energies (16 atoms, 578 k-points, bands at 111 k-points, spin-polarised): 4 s on one H100 GPU.", "r²SCAN single point with density of states (16 atoms, 100 k-points, 800-point k-mesh for the density of states, spin-polarised): 96 s on 4 vCPUs (Intel Xeon Platinum 8488C).", "r²SCAN+SOC single point with density of states (16 atoms, 100 k-points, 800-point k-mesh for the density of states): 33 min on 4 vCPUs (Intel Xeon Platinum 8488C).", "Together these used 4.2 vCPU-hours and 31 s of an H100."]}}